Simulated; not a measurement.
{"formula": "ZnInCrS4", "space_group": "Imma", "property": "orbital make-up of the electronic states", "method": {"name": "r²SCAN, with Löwdin's projections of the states", "program": "our DFT code", "known_error": "In our tests on 61 crystals, our DFT code and VASP agreed within 0.05 eV on a centre and 1 point on a share nine times in ten, but another choice of orbitals often changes a share by 10 to 60% of itself, and typically moves a centre by 0.1 eV, or by 0.3 for an early metal's d and 0.7 for a metal's p."}, "notes": ["Our DFT code projects the states on free atoms' orbitals, made orthogonal by Löwdin's method, and our own script averages over energy, so counts and shares are approximate.", "A shell's centre is the mean energy of the middle 80% of its filled states, over all its element's atoms, and its marks are the means around their 10% and 90% points. Its count includes its share of the bonds, so a formally empty shell has one too.", "In our tests against measurement (in arXiv:1505.05245 and arXiv:2007.11150), r²SCAN put the d states of Zn and Cd 1.6 to 3.2 eV too high.", "Energies are from the valence-band top, and states are counted down to −17 eV. A shell may have gaps between its marks, so its centre is a mean and needn't be a level. Weight in a distant band can pull a mark far out, and the centre too.", "The shares of the highest filled and the lowest empty state are means over any states that are degenerate with them. Those within 0.3 eV can differ, since a flatter band nearby can outweigh that state.", "The rest of the states lies in shells that aren't named, such as most elements' outer s, or in no orbital, as between the atoms. Most metals' empty p shells aren't projected on, so their neighbours' counts and shares take in part of that weight.", "These states are calculated without spin–orbit coupling, which would split In 5p.", "The remaining notes are on the crystal's structure and ground state.", "r²SCAN can choose the wrong magnetic order, or give one to a crystal that really has none."], "caution": "The crystal's structure or ground state is in some doubt; see the notes after the results.", "structure": {"cell": {"a": 7.253, "b": 7.317, "c": 10.391}, "sites": [["Zn", "4e", 0, 0.25, 0.6232], ["In", "4a", 0, 0, 0], ["Cr", "4c", 0.25, 0.25, 0.25], ["S", "8h", 0, 0.0231, 0.2511], ["S", "8i", 0.2478, 0.25, 0.0164]], "relaxed_in": "r²SCAN", "starting_structure": "a calculated one from the Alexandria database"}, "values": {"filled_shells": {"Zn 3d": {"electrons_per_atom": 10.0, "centre_eV": -6.45, "lower_mark_eV": -6.7, "upper_mark_eV": -5.7}, "In 5s": {"electrons_per_atom": 0.9, "centre_eV": -6.35, "lower_mark_eV": -13.3, "upper_mark_eV": -2.7}, "In 5p": {"electrons_per_atom": 1.6, "centre_eV": null, "lower_mark_eV": null, "upper_mark_eV": -1.6}, "Cr 3d": {"electrons_per_atom": 4.6, "centre_eV": -1.98, "lower_mark_eV": -4.8, "upper_mark_eV": -0.7}, "S 3p": {"electrons_per_atom": 4.8, "centre_eV": -2.55, "lower_mark_eV": -5.2, "upper_mark_eV": -0.6}}, "shares_within_0.3_eV_of_the_valence_band_top_percent": {"S 3p": 83, "Cr 3d": 13, "Zn 3d": 1, "In 5p": 1, "the rest": 2}, "shares_within_0.3_eV_of_the_conduction_band_bottom_percent": {"Cr 3d": 58, "S 3p": 24, "In 5p": 1, "the rest": 17}, "shares_of_the_highest_filled_state_percent": {"S 3p": 83, "Cr 3d": 14, "Zn 3d": 1, "the rest": 2}, "shares_of_the_lowest_empty_state_percent": {"Cr 3d": 62, "S 3p": 20, "In 5p": 1, "the rest": 17}}, "ground_state": {"method": "r²SCAN", "program": "our DFT code", "energy_above_hull_meV_per_atom": 28, "magnetic_order": "antiferromagnetic"}, "notes_on_the_results": {"notes": ["Part of In 5p lies far down, among the s bands, which pull its lower mark down to −13.0 eV, and can pull its centre too, which comes out at −6.84 eV, so neither is given as a value.", "The remaining notes are on the crystal's structure and ground state.", "Without a U, the gap in r²SCAN of a compound with moments on an open d shell can be several times too narrow."]}, "run_times": {"this_property": ["Our DFT code, r²SCAN single point with density of states (28 atoms, 48 k-points, 384-point k-mesh for the density of states, spin-polarised): 79 s on 16 vCPUs (AMD EPYC)."]}}